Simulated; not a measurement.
{"what": "Decomposition of AlH(N(CH3)2)2 in the gas", "formula": "AlC4H13N2", "about": "The first step by which one uncharged molecule falls into two, in the gas, which competes with atomic layer deposition. Routes of several steps, chains of radicals, reactions between molecules and those on surfaces weren't searched, and any of them can be far faster. The molecule is a precursor, a co-reactant or a possible by-product of a cycle that deposits a conductor, and may never have been made. Formulas show which atoms are joined, and no multiple bonds.", "method": {"program": "The DFT code, in Gaussian basis sets, with all electrons and scalar relativity (X2C), but for the values that are marked as in plane waves.", "search": "The learned potential OrbMol-v2 searched each species' shapes, conformers and spins. It also ranked the breaking of every bond outside a ring, and the usual eliminations, in which an atom or group moves through a ring of up to six to another that then leaves. It sought the saddles of up to six with low products. DFT followed the loss of each ligand from a metal, and what the potential found likeliest of the rest. Retro-ene steps, those that break two bonds of a ring, and most within one alkyl group weren't searched.", "structures": "The lowest few forms of each low spin, and the saddles, were relaxed in PBE0-D3(BJ), which also gave the harmonic vibrations. That used x2c-TZVPPall on C and H, and the energies' basis on other atoms.", "energies": "Single points on those structures, each with a search for lower electronic states, in x2c-TZVPPall (quadruple zeta from K on) with added diffuse functions, and with no counterpoise correction. Open shells are unrestricted, and so is a singlet where that lowers it. Each species has the spin that is lowest in ωB97M-V, which is the main method, and a saddle has the molecule's. ωB97M(2) is a double hybrid, which can fail badly for a partly filled d shell.", "CCSD(T)": "On restricted Hartree–Fock orbitals, in x2c-TZVPPall, plus MP2's change on going to x2c-QZVPPall with added diffuse functions. Hf to Hg instead have cc-pwCVTZ-PP and cc-pwCVQZ-PP, with core potentials. The valence is correlated, with any shells just under it. It isn't extrapolated to a complete basis.", "plane_waves": "Four functionals that are used on metals' surfaces are shown for comparison, and enter no rate. They are PAW single points on the same structures and spins, with 10 Å or more between periodic images, and cutoffs centred on 510 or 570 eV. RPBE has no dispersion, and optB88-vdW is close kin to rev-vdW-DF2, so their agreement shows little.", "thermal_terms": "An ideal gas of rigid rotors with unscaled harmonic vibrations, in one conformer. The entropy of modes under about 100 cm⁻¹ is damped by Grimme's formula. All the methods share these terms, and the spin–orbit shift.", "charges_and_bond_orders": "Intrinsic charges come from the DFT code's own form of intrinsic atomic orbitals, and bond orders are Wiberg–Mayer indices in similar orbitals.", "rates": "A channel with a saddle has transition-state theory's rate, with no tunnelling. One without is a rough ceiling, as no path was calculated: the equilibrium constant, times the rate at which its products would rejoin at every collision of hard spheres 5 Å across. That ceiling and kT/h cap every channel. A barrier to rejoining, a change of spin or the need to line up can make the real rate lower by powers of ten. Each is then slowed to 100 Pa of N2 by Lindemann and Hinshelwood's formula, with strong collisions and harmonic states. They're forward rates alone, and an error of 10 kJ/mol changes one 8-fold at 300 °C. The shared entropies' error can be tenfold too, and isn't in the spread."}, "check_against_measurements": "A check on 9 measured activation energies (of β-hydride elimination from alkyls of B, Al and Ga, and of the decay of SiH4, Si2H6 and GeH4) missed its marks, as only 5 gave a saddle in PBE0. With ωB97M-V added for such saddles, 9 of the same cases give one, and ωB97M-V is off by a mean of 10 kJ/mol (6.3%), and most on Si2H6, whose saddle lies under its products. Its changes between like molecules are 83% off, and too few are clear for a verdict. On 36 measured main-group bond enthalpies (nearly all to H, halogens or alkyls, and none of them to Ga or In), ωB97M-V is off by a mean of 10 kJ/mol (3.1%), and passes the marks that were set beforehand. Against 5 measured rates of silanes' and aluminium alkyls' eliminations at high pressure, the rates were off by a mean factor of 18.1 in ωB97M-V, 19.8 in PBE0-D3(BJ) and 86.0 in r²SCAN-D4. As free-energy barriers, in ωB97M-V, 8 differences between them of over 0.2 eV (0.68 on average) were 29% off, and 100% had the right sign. So ωB97M-V missed our pass mark (tenfold, with differences under 50% off and 85% right in sign). No transition metal's rate was checked, nor the slowing at low pressure.", "searched": {"starts_of_the_molecule": 36, "channels_ranked_by_the_learned_potential": 9, "saddles_sought": 4, "saddles_that_it_found": 4}, "channels": [{"reaction": "AlH(N(CH3)2)2 → AlH2(N(CH3)2) + CH3NCH2", "how": "H moves from C to Al through a ring of 4 atoms, and the bond between that Al and N breaks", "products_less_the_molecule": {"enthalpy_at_298_K_kJ_per_mol": {"ωB97M-V": 168.8, "PBE0-D3(BJ)": 177.8, "r²SCAN-D4": 173.1, "ωB97M(2)": 167.5, "CCSD(T)": 165.8}, "agreement": "They agree on its sign, and span 12 kJ/mol, or 7% of ωB97M-V's.", "the_same_in_plane_waves": {"rev-vdW-DF2": 157.1, "r²SCAN+rVV10": 175.5, "optB88-vdW": 156.8, "RPBE": 128.0}, "PBE0-D3(BJ)_entropy_at_298_K_and_1_bar_J_per_mol_K": 163}, "saddle": {"notes": "It's the lowest of 24 tries with the learned potential, refined in PBE0-D3(BJ). Only the potential's own saddle, which lies close by, was followed downhill to both sides.", "over_the_molecule": {"enthalpy_at_298_K_kJ_per_mol": {"ωB97M-V": 178.7, "PBE0-D3(BJ)": 171.6, "r²SCAN-D4": 162.1, "ωB97M(2)": 183.1, "CCSD(T)": 181.9}, "agreement": "They agree on its sign, and span 21 kJ/mol, or 12% of ωB97M-V's.", "the_same_in_plane_waves": {"rev-vdW-DF2": 157.1, "r²SCAN+rVV10": 161.4, "optB88-vdW": 157.3, "RPBE": 158.6}, "PBE0-D3(BJ)_entropy_at_298_K_and_1_bar_J_per_mol_K": 4}, "in_PBE0-D3(BJ)": {"imaginary_wavenumber_cm⁻¹": 547, "breaking": [{"bond": "C–H", "length_Å": 1.75, "PBE0_order": 0.27}, {"bond": "Al–N", "length_Å": 2.008, "PBE0_order": 0.41}], "forming": [{"bond": "Al–H", "length_Å": 1.708, "PBE0_order": 0.51}], "atoms_Å": "Al 0.000 0.000 0.000; C -1.910 -1.176 0.213; H -2.773 -1.291 -0.446; H -2.126 -0.799 1.209; H -1.618 0.486 -0.250; N -0.792 -1.845 0.029; C -0.669 -2.605 -1.201; H 0.070 -2.153 -1.868; H -0.329 -3.614 -0.961; H -1.623 -2.681 -1.736; C 0.330 0.538 -2.804; H 0.759 1.442 -3.261; H 0.492 -0.286 -3.518; H -0.749 0.692 -2.721; N 0.907 0.273 -1.516; C 2.340 0.134 -1.565; H 2.752 -0.020 -0.564; H 2.660 -0.716 -2.187; H 2.819 1.033 -1.979; H 0.567 0.386 1.421"}}, "forward_rate_at_300_°C": {"log10_per_s_in_100_Pa_of_N2": {"ωB97M-V": -3.1, "PBE0-D3(BJ)": -2.5, "r²SCAN-D4": -1.6, "ωB97M(2)": -3.5, "CCSD(T)": -3.4}, "in_ωB97M-V": {"at_high_pressure": {"log10_per_s": -3.1, "Arrhenius_energy_kJ_per_mol": 182, "log10_of_the_prefactor_per_s": 13.4}, "log10_of_the_share_of_10_Pa_of_this_reactant_that_this_step_alone_would_split_at_equilibrium": -1.3}}}, {"reaction": "AlH(N(CH3)2)2 → AlH(N(CH3)2)(CH3N) + CH3", "how": "a covalent bond breaks", "products_less_the_molecule": {"enthalpy_at_298_K_kJ_per_mol": {"ωB97M-V": 360.9, "PBE0-D3(BJ)": 351.8, "r²SCAN-D4": 324.2, "ωB97M(2)": 369.4, "CCSD(T)": 362.1}, "agreement": "They agree on its sign, and span 45 kJ/mol, or 13% of ωB97M-V's.", "the_same_in_plane_waves": {"rev-vdW-DF2": 355.4, "r²SCAN+rVV10": 326.5, "optB88-vdW": 346.4, "RPBE": 312.8}, "PBE0-D3(BJ)_entropy_at_298_K_and_1_bar_J_per_mol_K": 190}, "ceiling_on_the_forward_rate_at_300_°C": {"log10_per_s_in_100_Pa_of_N2": {"ωB97M-V": -13.1, "PBE0-D3(BJ)": -12.3, "r²SCAN-D4": -9.7, "ωB97M(2)": -13.9, "CCSD(T)": -13.2}, "in_ωB97M-V": {"at_high_pressure": {"log10_per_s": -13.1, "Arrhenius_energy_kJ_per_mol": 358, "log10_of_the_prefactor_per_s": 19.5}, "log10_of_the_share_of_10_Pa_of_this_reactant_that_this_step_alone_would_split_at_equilibrium": -9.5}}}, {"reaction": "AlH(N(CH3)2)2 → AlH(N(CH3)2) + N(CH3)2", "how": "a ligand leaves the metal", "products_less_the_molecule": {"enthalpy_at_298_K_kJ_per_mol": {"ωB97M-V": 390.7, "PBE0-D3(BJ)": 360.1, "r²SCAN-D4": 350.2, "ωB97M(2)": 387.6, "CCSD(T)": 386.0}, "agreement": "They agree on its sign, and span 41 kJ/mol, or 10% of ωB97M-V's.", "the_same_in_plane_waves": {"rev-vdW-DF2": 357.5, "r²SCAN+rVV10": 351.9, "optB88-vdW": 358.5, "RPBE": 317.5}, "PBE0-D3(BJ)_entropy_at_298_K_and_1_bar_J_per_mol_K": 189}, "ceiling_on_the_forward_rate_at_300_°C": {"log10_per_s_in_100_Pa_of_N2": {"ωB97M-V": -15.8, "PBE0-D3(BJ)": -13.0, "r²SCAN-D4": -12.1, "ωB97M(2)": -15.5, "CCSD(T)": -15.4}, "in_ωB97M-V": {"at_high_pressure": {"log10_per_s": -15.8, "Arrhenius_energy_kJ_per_mol": 390, "log10_of_the_prefactor_per_s": 19.7}, "log10_of_the_share_of_10_Pa_of_this_reactant_that_this_step_alone_would_split_at_equilibrium": -10.8}}}, {"reaction": "AlH(N(CH3)2)2 → Al(N(CH3)2)2 + H", "how": "a ligand leaves the metal", "products_less_the_molecule": {"enthalpy_at_298_K_kJ_per_mol": {"ωB97M-V": 375.5, "PBE0-D3(BJ)": 345.1, "r²SCAN-D4": 346.1, "ωB97M(2)": 365.5, "CCSD(T)": 365.0}, "agreement": "They agree on its sign, and span 30 kJ/mol, or 8% of ωB97M-V's.", "the_same_in_plane_waves": {"rev-vdW-DF2": 353.9, "r²SCAN+rVV10": 346.1, "optB88-vdW": 354.9, "RPBE": 332.7}, "PBE0-D3(BJ)_entropy_at_298_K_and_1_bar_J_per_mol_K": 117}, "ceiling_on_the_forward_rate_at_300_°C": {"log10_per_s_in_100_Pa_of_N2": {"ωB97M-V": -17.5, "PBE0-D3(BJ)": -14.7, "r²SCAN-D4": -14.8, "ωB97M(2)": -16.6, "CCSD(T)": -16.5}, "in_ωB97M-V": {"at_high_pressure": {"log10_per_s": -17.5, "Arrhenius_energy_kJ_per_mol": 375, "log10_of_the_prefactor_per_s": 16.7}, "log10_of_the_share_of_10_Pa_of_this_reactant_that_this_step_alone_would_split_at_equilibrium": -12.0}}}], "these_channels_together": {"conditions": "10 Pa of the vapour in 100 Pa of N2. In ωB97M-V at 300 °C the fastest is AlH(N(CH3)2)2 → AlH2(N(CH3)2) + CH3NCH2, which has the rate of its saddle. It's for single molecules, with no oligomer counted.", "fastest_of_them_at_300_°C": "the same in every method", "log10_of_the_forward_rate_per_s": {"100 °C": {"ωB97M-V": -12.0, "PBE0-D3(BJ)": -11.0, "r²SCAN-D4": -9.6, "ωB97M(2)": -12.6, "CCSD(T)": -12.4}, "200 °C": {"ωB97M-V": -6.6, "PBE0-D3(BJ)": -5.8, "r²SCAN-D4": -4.8, "ωB97M(2)": -7.1, "CCSD(T)": -7.0}, "300 °C": {"ωB97M-V": -3.1, "PBE0-D3(BJ)": -2.5, "r²SCAN-D4": -1.6, "ωB97M(2)": -3.5, "CCSD(T)": -3.4}, "400 °C": {"ωB97M-V": -0.7, "PBE0-D3(BJ)": -0.1, "r²SCAN-D4": 0.6, "ωB97M(2)": -1.0, "CCSD(T)": -0.9}}, "spread_across_methods_in_powers_of_ten": {"100 °C": 2.9, "200 °C": 2.3, "300 °C": 1.9, "400 °C": 1.6}, "°C_at_which_the_forward_rate_reaches_0.01_per_s": {"ωB97M-V": 340, "PBE0-D3(BJ)": 315, "r²SCAN-D4": 285, "ωB97M(2)": 355, "CCSD(T)": 350}, "°C_at_which_AlH(N(CH3)2)2 → AlH2(N(CH3)2) + CH3NCH2_alone_would_split_1%_of_10_Pa_of_its_reactant_at_equilibrium": {"ωB97M-V": 255, "PBE0-D3(BJ)": 280, "r²SCAN-D4": 270, "ωB97M(2)": 250, "CCSD(T)": 245}}, "species": [{"species": "AlH(N(CH3)2)2", "spin_in_ωB97M-V": "singlet", "in_PBE0-D3(BJ)": {"ligands": [{"ligand": "N(CH3)2", "count": 2, "distances_Å": {"Al–N": [1.776]}, "summed_bond_order": 0.9, "intrinsic_charge_e": -0.39}, {"ligand": "H", "count": 1, "distances_Å": {"Al–H": [1.579]}, "summed_bond_order": 0.91, "intrinsic_charge_e": -0.23}], "centre's_charge_e": {"intrinsic": 1.0, "Bader": 2.35}, "dipole_moment_D": 0.84, "highest_filled_level_eV": -5.96, "orbital_gap_eV": 5.72, "zero_point_energy_kJ_per_mol": 450.6, "entropy_at_298_K_J_per_mol_K": 410, "atoms_Å": "Al 0.000 0.000 0.000; C -2.319 -1.137 1.089; H -3.334 -0.905 0.734; H -2.365 -2.113 1.591; H -2.054 -0.390 1.841; N -1.361 -1.141 0.009; C -1.654 -2.156 -0.970; H -0.874 -2.208 -1.730; H -1.723 -3.148 -0.502; H -2.611 -1.975 -1.480; C 0.670 -0.006 -2.807; H 0.701 0.889 -3.444; H 1.377 -0.731 -3.236; H -0.333 -0.428 -2.889; N 0.988 0.320 -1.441; C 2.260 0.991 -1.326; H 2.462 1.269 -0.289; H 3.091 0.357 -1.667; H 2.286 1.911 -1.928; H 0.348 0.766 1.337"}}, {"species": "Al(N(CH3)2)2", "spin_in_ωB97M-V": "doublet", "in_PBE0-D3(BJ)": {"ligands": [{"ligand": "N(CH3)2", "count": 2, "distances_Å": {"Al–N": [1.789]}, "summed_bond_order": 0.92, "intrinsic_charge_e": -0.38}], "centre's_charge_e": {"intrinsic": 0.76, "Bader": 1.62}, "atoms_Å": "Al 0.000 0.000 0.000; C -2.225 0.839 1.603; H -3.264 0.517 1.436; H -2.061 1.750 1.024; H -2.136 1.103 2.666; N -1.280 -0.186 1.235; C -1.411 -1.365 2.055; H -0.659 -2.112 1.786; H -1.284 -1.135 3.123; H -2.399 -1.833 1.939; C 0.889 1.719 -2.081; H 1.839 1.313 -1.725; H 0.797 1.467 -3.147; H 0.951 2.814 -2.011; N -0.213 1.198 -1.311; C -1.487 1.675 -1.792; H -1.624 1.444 -2.858; H -1.582 2.765 -1.682; H -2.311 1.211 -1.247"}}, {"species": "H", "spin_in_ωB97M-V": "doublet"}, {"species": "AlH(N(CH3)2)", "spin_in_ωB97M-V": "doublet", "in_PBE0-D3(BJ)": {"ligands": [{"ligand": "N(CH3)2", "count": 1, "distances_Å": {"Al–N": [1.78]}, "summed_bond_order": 1.0, "intrinsic_charge_e": -0.35}, {"ligand": "H", "count": 1, "distances_Å": {"Al–H": [1.605]}, "summed_bond_order": 0.92, "intrinsic_charge_e": -0.21}], "centre's_charge_e": {"intrinsic": 0.56, "Bader": 1.5}, "atoms_Å": "Al 0.000 0.000 0.000; C 2.842 0.294 0.060; H 3.532 -0.353 -0.499; H 3.352 1.254 0.217; H 2.676 -0.161 1.039; N 1.594 0.466 -0.642; C 1.776 1.067 -1.943; H 0.817 1.187 -2.451; H 2.422 0.451 -2.583; H 2.243 2.058 -1.866; H -1.235 0.301 -0.980"}}, {"species": "N(CH3)2", "spin_in_ωB97M-V": "doublet", "in_PBE0-D3(BJ)": {"bond_lengths_Å": {"C–H": [1.09, 1.1], "C–N": [1.43]}, "atoms_Å": "C 0.000 0.000 0.000; H 0.303 0.885 -0.580; H 0.842 -0.690 0.051; H -0.813 -0.475 -0.570; N -0.434 0.366 1.310; C -1.540 1.269 1.267; H -2.394 0.826 0.733; H -1.858 1.538 2.274; H -1.280 2.189 0.720"}}, {"species": "AlH(N(CH3)2)(CH3N)", "spin_in_ωB97M-V": "doublet", "in_PBE0-D3(BJ)": {"ligands": [{"ligand": "CH3N", "count": 1, "distances_Å": {"Al–N": [1.749]}, "summed_bond_order": 0.97, "intrinsic_charge_e": -0.37}, {"ligand": "N(CH3)2", "count": 1, "distances_Å": {"Al–N": [1.772]}, "summed_bond_order": 0.88, "intrinsic_charge_e": -0.39}, {"ligand": "H", "count": 1, "distances_Å": {"Al–H": [1.576]}, "summed_bond_order": 0.9, "intrinsic_charge_e": -0.23}], "centre's_charge_e": {"intrinsic": 1.0, "Bader": 2.36}, "atoms_Å": "Al 0.000 0.000 0.000; C -0.807 2.884 0.913; H -0.995 3.508 0.027; H -1.782 2.810 1.425; H -0.140 3.421 1.601; N -0.384 1.595 0.607; C -0.710 -2.737 0.092; H -1.554 -3.174 -0.461; H -0.514 -3.392 0.953; H 0.166 -2.774 -0.558; N -0.986 -1.384 0.503; C -2.134 -1.288 1.366; H -2.004 -1.879 2.284; H -3.046 -1.654 0.873; H -2.311 -0.253 1.664; H 1.243 -0.211 -0.945"}}, {"species": "CH3", "spin_in_ωB97M-V": "doublet", "in_PBE0-D3(BJ)": {"bond_lengths_Å": {"C–H": [1.08]}, "atoms_Å": "C 0.000 0.000 0.000; H 0.208 0.568 0.894; H -0.318 -1.029 0.076; H 0.110 0.460 -0.970"}}, {"species": "AlH2(N(CH3)2)", "spin_in_ωB97M-V": "singlet", "in_PBE0-D3(BJ)": {"ligands": [{"ligand": "N(CH3)2", "count": 1, "distances_Å": {"Al–N": [1.771]}, "summed_bond_order": 0.98, "intrinsic_charge_e": -0.35}, {"ligand": "H", "count": 2, "distances_Å": {"Al–H": [1.583]}, "summed_bond_order": 0.92, "intrinsic_charge_e": -0.23}], "centre's_charge_e": {"intrinsic": 0.81, "Bader": 2.27}, "atoms_Å": "Al 0.000 0.000 0.000; C -2.829 0.082 -0.232; H -3.490 -0.732 0.094; H -3.418 1.009 -0.205; H -2.551 -0.108 -1.270; N -1.656 0.178 0.602; C -1.986 0.433 1.984; H -2.611 -0.368 2.403; H -2.543 1.372 2.098; H -1.081 0.504 2.591; H 0.184 -0.285 -1.546; H 1.174 0.138 1.053"}}, {"species": "CH3NCH2", "spin_in_ωB97M-V": "singlet", "in_PBE0-D3(BJ)": {"bond_lengths_Å": {"C–H": [1.09, 1.1], "C–N": [1.26, 1.44]}, "atoms_Å": "C 0.000 0.000 0.000; H 0.490 0.944 -0.275; H -1.029 0.052 0.350; N 0.572 -1.117 -0.072; C 1.933 -1.149 -0.540; H 2.561 -1.608 0.227; H 1.991 -1.792 -1.421; H 2.336 -0.158 -0.790"}}], "relaxed_again_in_plane_waves": {"method": "From the same search, relaxed in rev-vdW-DF2 with the spin held, and with vibrations by finite differences. Its entropy is harmonic, at 1 bar, with softer modes raised to 50 cm⁻¹.", "species": [{"species": "AlH(N(CH3)2)2", "in_rev-vdW-DF2": {"spin": "singlet", "entropy_at_298_K_J_per_mol_K": 415, "wavenumbers_cm⁻¹_(imaginary_as_negative)": "47 79 120 176 185 203 241 251 265 282 288 370 381 451 580 620 708 984 985 1057 1057 1082 1082 1129 1130 1156 1163 1262 1270 1396 1401 1420 1425 1426 1428 1432 1439 1454 1455 1474 1474 1903 2857 2858 2862 2866 2882 2883 2894 2894 2990 2990 3005 3013"}}]}, "run_times": ["search over shapes, conformers and spins, with the learned potential OrbMol-v2, 8 runs (4 to 20 atoms): 14 to 141 s each on 4 vCPUs (AMD EPYC, Intel Xeon).", "rev-vdW-DF2 relaxations and vibrations in plane waves, in the DFT code (20 atoms): 1,667 s on 8 vCPUs (AMD EPYC).", "single points in four functionals in plane waves, in the DFT code, in which at least one calculation stopped for want of memory, 2 runs (20 atoms): 57 to 99 s each on 8 vCPUs (AMD EPYC).", "single points in four functionals in plane waves, in the DFT code, 2 runs (20 atoms): 93 to 114 s each on 16 vCPUs (AMD EPYC).", "PBE0-D3(BJ) relaxations and vibrations, in the DFT code, 3 runs (16 to 20 atoms): 88 to 161 s each on 8 vCPUs (AMD EPYC).", "single points in four functionals, with PBE0's charges and bond orders, in the DFT code, 4 runs (16 to 20 atoms): 65 to 127 s each on 8 vCPUs (AMD EPYC).", "survey of the ways to fall apart, with the learned potential OrbMol-v2 (20 atoms): 64 s on 4 vCPUs (Intel Xeon).", "CCSD(T) in a triple-zeta basis, and MP2 in a quadruple-zeta one, in the DFT code, 4 runs (16 to 20 atoms): 167 to 1,501 s each on 16 vCPUs (AMD EPYC).", "single points in four functionals in plane waves, in the DFT code, 9 runs (1 to 20 atoms): 67 to 338 s each on 8 vCPUs (AMD EPYC).", "PBE0-D3(BJ) relaxations and vibrations, in the DFT code, 6 runs (1 to 12 atoms): 3 to 82 s each on 4 vCPUs (AMD EPYC).", "single points in four functionals, with PBE0's charges and bond orders, in the DFT code, 6 runs (1 to 12 atoms): 4 to 64 s each on 4 vCPUs (AMD EPYC).", "CCSD(T) in a triple-zeta basis, and MP2 in a quadruple-zeta one, in the DFT code, 2 runs (1 to 4 atoms): 2 to 4 s each on 4 vCPUs (AMD EPYC).", "CCSD(T) in a triple-zeta basis, and MP2 in a quadruple-zeta one, in the DFT code, 4 runs (8 to 12 atoms): 12 to 94 s each on 8 vCPUs (AMD EPYC).", "search for a saddle point, with the learned potential OrbMol-v2, 4 runs (20 atoms): 353 to 499 s each on 4 vCPUs (AMD EPYC).", "PBE0-D3(BJ) saddle search and vibrations, in the DFT code (20 atoms): 123 s on 8 vCPUs (AMD EPYC)."]}